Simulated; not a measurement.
{"material": "amorphous SiO₂/largely crystalline HfO₂ with an oxide layer of 50% Sc and 50% Sr", "family": "dipole layers between amorphous silica and largely crystalline hafnia", "design": {"dopant": "Sr", "codopant": "Sc", "share": 50}, "added_cations_1e14_per_cm2": {"Sc": 3.63, "Sr": 3.63}, "method": "Learned potentials made this structure. NEP89 quenched the two films, and PET-MAD relaxed them, and then, with every mass set to 25 u, melted the middle of the stack at 5000 K, held it at 3200 K for 4.5 ps, cooled it to 1400 K in 9 ps and then to 100 K, and relaxed it. r²SCAN at 500 eV (PAW, Γ point, dipole correction) then relaxed it for up to 12 steps, towards 0.12 eV/Å. Atoms tagged 0 stayed where the potentials put them, and those tagged 2 moved as one body. The undoped stacks' and crystalline oxides' values were calculated beforehand in the DFT code, with the same PAW files. A threshold shift is the vacuum step of a blank, which is the same stack with a layer of HfO₂, less this stack's.", "check_against_measurements": "This method missed its check: for six elements, differences between mean shifts were 0.32 V off, where 0.25 was allowed and predicting no change gives 0.44. That supports a large change's direction, and not its size. The other quantities are unchecked. Measured with Sc alone, in other stacks: −0.05 V for a whole film of its oxide, with fixed charge taken out (Adachi et al., ECS Transactions 11(4), 157, 2007). Measured with Sr alone, in other stacks: the most negative of five caps of unknown dose (Kirsch et al., Applied Physics Letters, 2008), whose shifts were 0.25 to 0.6 V in size (Sivasubramani et al., VLSI Symposium 2007).", "limits": "There is no silicon channel, gate metal or fixed charge, and the layer was put at the interface by hand. The potentials have no explicit long-range electrostatics. PET-MAD's energies favour large dipoles more than r²SCAN's do, so it probably exaggerates differences between layers. The slab's free faces can set its gap. The melt's height is fixed by an assumed volume for each oxide, which the added thickness mostly repeats.", "note": "This is one small glass. Its step scatters from glass to glass by 0.6 to 1.2 V, depending on the layer, so only the mean of many is a prediction. A state's shares are as the DFT code divides it among the atoms, and another division would give other shares.", "zero_of_the_shifts": "The blank only adds HfO₂ to HfO₂, which should shift nothing, yet its vacuum step lies 0.26 ± 0.05 V from that of the stack with no layer, for an unknown cause. So the zero of these shifts is unsure by about that much, and those from the blank were mostly more negative than the measured ones.", "threshold_shift_of_all_cells_V": {"mean": -0.715, "standard_error": 0.079, "cells": 128, "mean_from_the_stack_with_no_layer": -0.45}, "r2SCAN": {"vacuum_step_hafnia_less_silica_eV": -1.06, "slab_gap_eV": 4.269, "highest_filled_state_shares": {"Si": 0.03, "O": 0.94, "Hf": 0.01, "Sc": 0.01, "Sr": 0.01}, "lowest_empty_state_shares": {"Si": 0.0, "O": 0.39, "Hf": 0.6, "Sc": 0.0, "Sr": 0.0}, "threshold_shift_V": -1.245, "largest_force_left_eV_per_angstrom": 0.072, "dopants": {"Sc": {"effective_coordination_number": 5.77, "oxygen_bond_angstrom": 2.109, "share_of_its_oxygens_on_Si": 0.57, "share_of_its_oxygens_on_Hf": 0.65}, "Sr": {"effective_coordination_number": 5.33, "oxygen_bond_angstrom": 2.555, "share_of_its_oxygens_on_Si": 0.63, "share_of_its_oxygens_on_Hf": 0.42}}, "Si_O_Si_bridges": 37, "oxygens_on_one_Si": 23, "O_O_bonds": 0}, "structure_from_the_learned_potentials": {"cell_angstrom": [10.5, 10.5, 29.0], "elements": "Si O Si Si Si O O Si O O Si O O O O O Si O Si O O O O Si O Si Si O O O O Si O O O Si Si Si O O O Si Si Si Si O Si O O O O O O Si O O Si O O O O O O O O O Si O O Si O O Hf Hf O O O O Hf O Hf O O O O O O O Hf O O O O Hf Hf O O O Hf Hf O O Hf Hf O O O Hf O O O O O O O Hf Hf O Hf O O O O O O O O Hf O Hf O Hf Hf O O Hf O Hf O Hf O Hf Hf O Sc O Sr Sr Sr Sc O O Sr Sc O O O O O O Sc O", "tags": "000101000001100001110101011000110100001110110110101011000011010011101011212221211122111211212222122122212211221122212211112211121211211221221111111111111111111111", "positions_angstrom": [[4.517, 4.554, 6.238], [3.075, 4.313, 6.932], [4.161, 9.939, 6.255], [6.346, 7.364, 11.008], [8.043, 7.101, 6.321], [4.055, 0.555, 10.35], [4.951, 3.144, 5.582], [3.866, 0.668, 8.736], [1.1, 3.578, 8.598], [8.564, 9.489, 8.687], [5.426, 1.963, 6.599], [8.5, 0.692, 10.867], [7.664, 3.137, 11.841], [9.339, 2.092, 8.326], [1.422, 2.11, 6.491], [8.844, 5.83, 5.724], [1.598, 0.598, 7.072], [4.099, 10.343, 12.918], [3.121, 0.115, 11.664], [7.243, 8.799, 10.765], [9.036, 8.365, 6.383], [0.361, 10.082, 12.978], [6.899, 2.22, 7.164], [5.99, 7.794, 16.176], [2.257, 0.732, 8.55], [0.743, 8.866, 11.978], [8.614, 9.594, 10.302], [7.51, 6.721, 7.818], [4.508, 1.939, 7.953], [8.569, 0.456, 6.43], [0.05, 4.726, 16.27], [0.783, 1.133, 13.082], [5.689, 4.797, 7.345], [8.676, 5.0, 17.992], [2.621, 10.382, 6.036], [6.006, 6.187, 8.117], [9.541, 4.578, 6.44], [8.461, 1.982, 6.945], [9.938, 8.856, 10.89], [5.955, 6.413, 9.718], [7.204, 6.513, 12.09], [9.264, 9.726, 7.219], [4.784, 1.501, 16.462], [3.634, 4.158, 18.974], [1.624, 3.633, 7.045], [10.02, 2.027, 12.595], [8.932, 2.211, 11.435], [5.227, 0.574, 5.784], [0.794, 7.452, 12.704], [0.638, 4.596, 6.181], [5.621, 0.557, 15.459], [5.017, 7.252, 7.396], [8.486, 9.768, 14.353], [8.888, 8.713, 15.461], [9.304, 4.631, 8.073], [4.519, 5.859, 5.247], [5.155, 7.275, 5.77], [0.322, 10.137, 7.264], [5.023, 7.695, 11.848], [2.137, 9.361, 11.255], [6.736, 7.377, 5.386], [4.398, 8.345, 16.509], [4.384, 8.617, 5.349], [4.37, 9.854, 7.895], [9.299, 7.173, 15.126], [9.732, 3.349, 10.514], [7.346, 3.488, 13.46], [8.979, 3.137, 5.923], [4.207, 2.877, 15.879], [10.008, 3.449, 8.958], [5.712, 1.889, 17.804], [7.307, 2.011, 14.017], [3.646, 2.9, 22.233], [1.835, 6.4, 19.59], [8.889, 1.489, 21.747], [3.648, 1.527, 23.707], [1.899, 4.017, 21.93], [4.99, 4.572, 18.101], [0.147, 2.903, 22.228], [8.819, 2.509, 18.073], [5.464, 0.958, 19.67], [0.138, 5.29, 19.543], [5.395, 1.489, 21.747], [3.644, 6.787, 23.678], [7.03, 3.843, 16.309], [0.208, 7.775, 20.117], [7.423, 8.727, 16.407], [1.901, 9.274, 21.919], [5.484, 6.478, 19.616], [1.002, 1.507, 14.636], [7.147, 4.348, 23.751], [3.515, 0.205, 19.728], [3.643, 4.345, 23.753], [0.15, 8.157, 22.199], [5.395, 5.495, 23.316], [8.895, 4.014, 21.936], [8.966, 7.669, 18.226], [3.652, 9.583, 23.737], [8.899, 0.233, 23.324], [10.463, 9.018, 18.499], [5.394, 4.015, 21.941], [0.149, 4.348, 23.746], [7.149, 8.154, 22.203], [1.419, 0.319, 16.15], [0.146, 6.787, 23.671], [5.392, 6.742, 21.725], [5.439, 9.847, 18.404], [8.844, 6.313, 19.628], [5.404, 9.272, 21.922], [1.899, 6.747, 21.72], [1.109, 1.976, 17.676], [1.801, 7.554, 17.974], [7.144, 1.529, 23.708], [0.151, 9.585, 23.737], [0.148, 1.528, 23.698], [8.875, 1.21, 19.675], [3.651, 8.155, 22.2], [7.144, 6.788, 23.679], [7.094, 3.73, 18.336], [3.735, 7.884, 19.89], [7.036, 5.21, 19.811], [1.698, 10.054, 18.116], [8.891, 6.744, 21.721], [7.153, 9.584, 23.742], [7.052, 2.543, 20.042], [2.208, 4.539, 18.289], [0.106, 0.023, 19.966], [1.898, 5.495, 23.309], [10.232, 9.386, 16.303], [7.144, 2.901, 22.234], [8.852, 10.301, 18.198], [5.188, 4.563, 15.576], [8.896, 5.495, 23.312], [0.164, 2.613, 20.07], [7.126, 7.744, 20.153], [5.402, 0.233, 23.326], [1.902, 1.491, 21.745], [0.113, 3.812, 18.013], [8.899, 9.272, 21.92], [1.902, 0.233, 23.323], [3.637, 2.752, 19.8], [1.698, 1.211, 19.54], [3.558, 9.122, 18.276], [3.69, 5.391, 20.058], [5.5, 6.621, 13.48], [6.025, 7.284, 17.883], [9.447, 5.987, 12.377], [6.623, 10.388, 13.003], [8.028, 1.153, 16.024], [7.274, 9.005, 18.568], [8.542, 4.468, 14.006], [7.202, 0.032, 20.056], [1.584, 6.92, 15.338], [8.631, 5.336, 15.863], [3.97, 5.891, 14.731], [2.085, 1.336, 12.111], [6.482, 6.304, 15.606], [5.708, 8.369, 14.51], [3.475, 0.522, 16.691], [5.943, 4.341, 13.686], [4.145, 9.682, 14.878], [2.209, 9.331, 15.15]]}, "structure_after_r2SCAN": {"cell_angstrom": [10.5, 10.5, 29.0], "elements": "Si O Si Si Si O O Si O O Si O O O O O Si O Si O O O O Si O Si Si O O O O Si O O O Si Si Si O O O Si Si Si Si O Si O O O O O O Si O O Si O O O O O O O O O Si O O Si O O Hf Hf O O O O Hf O Hf O O O O O O O Hf O O O O Hf Hf O O O Hf Hf O O Hf Hf O O O Hf O O O O O O O Hf Hf O Hf O O O O O O O O Hf O Hf O Hf Hf O O Hf O Hf O Hf O Hf Hf O Sc O Sr Sr Sr Sc O O Sr Sc O O O O O O Sc O", "tags": "000101000001100001110101011000110100001110110110101011000011010011101011212221211122111211212222122122212211221122212211112211121211211221221111111111111111111111", "positions_angstrom": [[4.517, 4.554, 6.238], [3.075, 4.313, 6.932], [4.161, 9.939, 6.255], [6.351, 7.252, 11.004], [8.043, 7.101, 6.321], [4.022, 0.498, 10.351], [4.951, 3.144, 5.582], [3.866, 0.668, 8.736], [1.1, 3.578, 8.598], [8.564, 9.489, 8.687], [5.426, 1.963, 6.599], [8.496, 0.583, 10.839], [7.6, 3.001, 11.723], [9.339, 2.092, 8.326], [1.422, 2.11, 6.491], [8.844, 5.83, 5.724], [1.598, 0.598, 7.072], [3.991, 10.153, 12.882], [3.052, 0.003, 11.626], [7.245, 8.678, 10.743], [9.036, 8.365, 6.383], [0.285, 9.946, 12.912], [6.899, 2.22, 7.164], [5.826, 7.455, 16.082], [2.257, 0.732, 8.55], [0.7, 8.731, 11.921], [8.608, 9.502, 10.292], [7.51, 6.721, 7.818], [4.508, 1.939, 7.953], [8.569, 0.456, 6.43], [-0.146, 4.371, 16.198], [0.713, 0.992, 13.05], [5.689, 4.797, 7.345], [8.473, 4.628, 17.912], [2.621, 10.382, 6.036], [6.006, 6.187, 8.117], [9.541, 4.578, 6.44], [8.461, 1.982, 6.945], [9.921, 8.727, 10.826], [5.94, 6.327, 9.709], [7.169, 6.35, 12.064], [9.264, 9.726, 7.219], [4.628, 1.176, 16.351], [3.439, 3.8, 18.869], [1.624, 3.633, 7.045], [9.972, 1.919, 12.57], [8.906, 2.107, 11.388], [5.227, 0.574, 5.784], [0.765, 7.316, 12.641], [0.638, 4.596, 6.181], [5.505, 0.24, 15.376], [5.017, 7.252, 7.396], [8.351, 9.438, 14.245], [8.733, 8.375, 15.355], [9.304, 4.631, 8.073], [4.519, 5.859, 5.247], [5.155, 7.275, 5.77], [0.322, 10.137, 7.264], [5.019, 7.588, 11.819], [2.076, 9.256, 11.177], [6.736, 7.377, 5.386], [4.226, 7.998, 16.409], [4.384, 8.617, 5.349], [4.37, 9.854, 7.895], [9.151, 6.842, 14.99], [9.736, 3.273, 10.511], [7.216, 3.238, 13.336], [8.979, 3.137, 5.923], [4.062, 2.537, 15.72], [10.008, 3.449, 8.958], [5.516, 1.55, 17.714], [7.185, 1.737, 13.838], [3.453, 2.5, 22.126], [1.645, 6.032, 19.483], [8.696, 1.089, 21.64], [3.455, 1.128, 23.6], [1.706, 3.618, 21.823], [4.778, 4.212, 17.972], [-0.046, 2.504, 22.121], [8.624, 2.144, 17.957], [5.282, 0.58, 19.568], [-0.059, 4.926, 19.45], [5.201, 1.09, 21.64], [3.451, 6.388, 23.571], [6.844, 3.51, 16.194], [0.042, 7.408, 20.007], [7.284, 8.358, 16.302], [1.708, 8.875, 21.812], [5.292, 6.112, 19.507], [0.906, 1.299, 14.621], [6.953, 3.948, 23.644], [3.327, -0.168, 19.622], [3.45, 3.946, 23.646], [-0.044, 7.758, 22.092], [5.201, 5.096, 23.21], [8.702, 3.615, 21.829], [8.794, 7.292, 18.128], [3.459, 9.184, 23.63], [8.706, -0.166, 23.218], [10.291, 8.65, 18.389], [5.201, 3.616, 21.834], [-0.045, 3.948, 23.638], [6.956, 7.755, 22.096], [1.257, -0.017, 16.051], [-0.048, 6.388, 23.564], [5.199, 6.343, 21.618], [5.259, 9.481, 18.307], [8.637, 5.936, 19.524], [5.21, 8.873, 21.815], [1.705, 6.348, 21.614], [0.928, 1.621, 17.587], [1.62, 7.195, 17.861], [6.95, 1.13, 23.601], [-0.043, 9.186, 23.63], [-0.045, 1.129, 23.591], [8.688, 0.832, 19.559], [3.457, 7.756, 22.093], [6.95, 6.388, 23.572], [6.889, 3.356, 18.232], [3.537, 7.508, 19.777], [6.816, 4.827, 19.705], [1.522, 9.702, 17.996], [8.697, 6.344, 21.614], [6.96, 9.185, 23.635], [6.863, 2.161, 19.932], [2.01, 4.187, 18.198], [-0.08, -0.357, 19.853], [1.705, 5.096, 23.202], [10.073, 9.029, 16.196], [6.95, 2.502, 22.127], [8.673, 9.936, 18.079], [5.014, 4.242, 15.447], [8.703, 5.096, 23.204], [-0.035, 2.233, 19.964], [6.932, 7.363, 20.041], [5.208, -0.166, 23.219], [1.709, 1.092, 21.638], [-0.083, 3.449, 17.929], [8.706, 8.873, 21.812], [1.709, -0.166, 23.216], [3.444, 2.388, 19.685], [1.509, 0.836, 19.436], [3.374, 8.762, 18.178], [3.507, 5.016, 19.965], [5.396, 6.34, 13.381], [5.855, 6.923, 17.771], [9.402, 5.826, 12.472], [6.478, 10.102, 12.907], [7.898, 0.863, 15.871], [7.098, 8.644, 18.462], [8.39, 4.197, 13.944], [7.023, -0.352, 19.951], [1.52, 6.631, 15.245], [8.456, 5.012, 15.804], [3.83, 5.594, 14.596], [2.023, 1.217, 12.096], [6.321, 5.976, 15.49], [5.563, 8.06, 14.441], [3.324, 0.196, 16.586], [5.804, 4.068, 13.558], [4.016, 9.376, 14.8], [2.072, 9.033, 15.035]]}, "run_times": ["melt and quench of 2 cells with the learned potential PET-MAD, 64 runs (162 atoms): 1,805 to 4,701 s each on 4 vCPUs (AMD EPYC, Intel Xeon).", "r²SCAN relaxation, 128 runs (162 atoms): 118 to 1,779 s each on 16 vCPUs (AMD EPYC, Intel Xeon).", "HSE06 single point, 4 runs (162 atoms): 430 to 992 s each on 16 vCPUs (AMD EPYC, Intel Xeon)."]}